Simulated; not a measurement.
{"formula": "Zr6RhPt", "space_group": "I4/mmm", "property": "optical response and colour of a metal", "method": {"name": "r²SCAN", "program": "dft", "known_error": "In our tests on 21 metals, its reflectance near 633 nm missed the measured one by 4 percentage points in the median, but by 19 to 28 in copper, TiN and AuAl₂, and in an earlier test by 38 in VN."}, "notes": ["The spectrum is that of independent particles, without local fields or spin–orbit coupling. The free electrons' damping isn't calculated, but taken as 0.1 eV. The transitions between bands are smeared by 0.1 eV, and their lifetimes, which would smooth peaks and dips, are left out.", "A reflectance is a flat surface's at normal incidence, and the colour is that of its mirror reflection in daylight. They and ε are means over polarisations. The film is free-standing and has that mean ε, and the sunlight is AM1.5G. The sphere is far smaller than the wavelength, and a value for a range is a mean over photon energy.", "The lowest plasmon is taken as the first energy at which ε₁ rises through zero with an ε₂ under 2, or under 5 if that zero is sharp. The strongest peak of energy loss can lie far higher. Over 8 eV ε₁ often grazes zero, so the plasmon can be many eV wide, and another zero could have counted. Its energy hasn't been tested against measurement."], "structure": {"cell": {"a": 4.723, "c": 14.673}, "sites": [["Zr", "4e", 0, 0, 0.2492], ["Zr", "8g", 0, 0.5, 0.1104], ["Rh", "2a", 0, 0, 0], ["Pt", "2b", 0, 0, 0.5]], "relaxed_in": "r²SCAN", "starting_structure": "a calculated one from the Alexandria database"}, "values": {"unscreened_plasma_energy_of_free_electrons_eV": 4.18, "least_unscreened_plasma_energy_over_polarisations_eV": 3.72, "polarisation_of_plasmon_and_onset": "across c", "lowest_plasmon_eV": 10.65, "interband_onset_eV": null, "reflectance_percent": {"450 nm": 55, "550 nm": 63, "633 nm": 67, "650 nm": 67}, "permittivity_at_633_nm": {"ε1": -13, "ε2": 26}, "interband_ε2": {"0.5 eV": 86, "0.75 eV": 71, "1 eV": 42, "1.25 eV": 38, "1.5 eV": 39, "2 eV": 24, "3 eV": 12, "5 eV": 9.5}, "plasmonic_quality_−ε1/ε2_at_633_nm": 0.51, "colour_CIELAB": {"L*": 84, "a*": 1, "b*": 8, "C*": 8}, "sunlight_absorbed_by_an_opaque_piece_percent": 35, "daylight_through_a_10_nm_film_percent": 23, "width_of_hyperbolic_range_eV": 0.0, "absorption_of_a_small_sphere_in_water_um2_per_um3": {"400 to 700 nm": 16, "700 to 1350 nm": 3.7}, "mean_interband_ε2_from_800_to_2500_nm": 53}, "ground_state": {"method": "r²SCAN", "program": "dft", "energy_above_hull_meV_per_atom": 43, "magnetic_order": "none"}, "notes_on_the_results": {"notes": ["The free electrons' plasma energy is 4.18 eV (4.4 across c and 3.7 along c). The plasmon is given for light polarised across c, where the crystal conducts best. That polarisation's ε₁ first rises through zero at 3.16 eV, but with an ε₂ of 11 that is too damped to count as a plasmon. The lowest zero that is sharp, or has little loss, is the plasmon at 10.65 eV.", "For light polarised across c, the ε₂ of the transitions between bands is already over 1 at 0.3 eV, the lowest energy that is looked at, so no onset is given. A clear window, in which it stays under 1 just above the plasmon, is looked for only where the plasmon lies under 5 eV.", "At 633 nm, by axis, ε is −17 + 29i across c and −5.0 + 19i along c. Depending on the polarisation, it reflects 72% across c and 59% along c, a contrast of 13 points.", "The absorption of a small sphere of it in water has no strong, clear peak between 0.5 and 5 eV, but rises to 56 μm² per μm³ by 5 eV. The sphere's plasmon needs ε₁ near −3.5 and a small ε₂.", "From 2.27 eV to 2.74 eV, ε₁ is negative for one polarisation and positive for another, and that is the widest of several such stretches. But to count as hyperbolic it has to be larger in size than ε₂ in both, and no such range is 0.05 eV wide. Within that stretch it comes nearest at 2.52 eV, where ε is −8.3 + 13i across c and 3.0 + 17i along c."]}, "run_times": {"this_property": ["r²SCAN single point with independent-particle optics (8 atoms, 400 k-points, 200-point k-mesh for the optics, 143 bands, k·p interpolation between the k-points): 71 s on 4 vCPUs (AMD EPYC)."]}}